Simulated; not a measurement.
{"step": "Ru(Me-amd)2(CO)2* → Ru(Me-amd)(CO)2* + Me-amd*", "covered_by": "CO*, 10 in the cell, or 5.9 a nm²", "abbreviations": {"Me-amd": "N,N'-dimethylacetamidinate, C4H9N2"}, "face": "Ru(10-15)", "about": "Part of a network of reactions for the thermal atomic layer deposition of Ru on itself. The slab was cut from the crystal at rev-vdW-DF2's lattice (a = 2.711, c = 4.276 Å), and is 7.2 Å thick, with its lowest 50% of atoms held. It has narrow (0001) terraces, between steps of both close-packed sorts. In rev-vdW-DF2's tests of this slab with Cl, CO and an adatom, a finer k-mesh than the energies' moved an energy of adsorption by up to 0.01 eV (0.6%), a wider cell (where the site was the same) by 0.01 eV (0.6%), and more held layers by 0.13 eV (7.0%), where the percentages are of those energies' mean size.", "method": "Plane-wave PAW DFT in our DFT code. rev-vdW-DF2 made the structures and vibrations, from starts that learned potentials proposed, and r²SCAN+rVV10, optB88-vdW and RPBE are single points on those structures. optB88-vdW is close kin to rev-vdW-DF2, so their agreement shows little. RPBE has no dispersion, so it binds large fragments too weakly, to the slab and to each other. A star marks what is adsorbed. Energies are electronic, with no zero-point energy unless they say so. PET-MAD ran with D3 dispersion. The slab is Ru100, with its lowest 50 atoms held, in a cell of 1.69 nm² by 25 Å, with a dipole correction. Its k-mesh is 2×2 shifted for structures and 2×2 shifted for energies, which are extrapolated from a Gaussian smearing of 0.2 eV. Each energy had a search for lower electronic states. rev-vdW-DF2's also tested for a magnet, and the other methods have spin only where it found one. In a bond or a structure the slab's atoms are marked (s) and the layer's (l), and z is from the slab's highest atom under the layer alone. Atoms count as bonded within 1.22 times the sum of their covalent radii plus 0.1 Å, and hollows of different stacking aren't told apart. Wavenumbers are with the slab held still, so by the reduced mass the stretch of a bond to one of its atoms is too low, by up to about half where that atom is much the lighter. The layer is held still too, so the stretch of a heavy atom's bond to one of its light atoms can be several times too low. The layer's copies are spectators, and whatever the equation names is added to them. Every structure has that same count, which stay whole on the slab but are arranged anew, and its energy is taken against the layer alone, as its own search arranged it, which needn't be the lowest way. What is added can squeeze the spectators into the rest of a small cell, which can cost more than on a wide face at this coverage. Only a metal atom that is added, bare or in a complex, may bond to spectators, and not if one of its ligands is their like. Any other bond to one counts as another species, and so as another step. Whether such a layer would form, or last at a process's temperature, isn't tested here. Each reactant and product is at its lowest found, in a cell of its own with the whole layer. But Ru(Me-amd)2(CO)2* was sought by landing the free molecule, so a lower form may lie behind a barrier. A path may pass through such a form, and the values still count from the given one.", "the_layer_alone_in_rev-vdW-DF2": {"copies_by_their_bonds": {"C to 2 Ru": 10}}, "search": "The learned potential PET-MAD began 32 scans, tried tops in 64 further arrangements of the spectators, and refined the lowest. DFT tried 3 of its lowest paths, and a lower one may exist. Moves between sites, of the spectators too, are taken to be faster than the step.", "known_errors": ["Against 15 barriers of small molecules on Ru, Rh, Ir and NiAl, derived from measurements (three are those of functionals that match molecular beams, one of them RPBE), the mean absolute error was 0.41 eV (46% of the mean size) in rev-vdW-DF2, 0.50 (55%) in r²SCAN+rVV10, 0.35 (39%) in optB88-vdW and 0.16 (18%) in RPBE. On average rev-vdW-DF2 put the 7 from the gas 0.56 eV (77%) too low, the 5 splittings on the surface 0.29 eV (31%) too low and the 3 recombinations 0.28 eV (22%) too high. In rev-vdW-DF2, 29 differences between them of over 0.2 eV (0.87 on average) were 58% off, and 86% had the right sign. So rev-vdW-DF2 missed our pass mark (0.2 eV and 25%, with differences under 50% off and 85% right in sign). RPBE met it. Trends between faces are barely tested. No measured case had a halogen, a precursor or a large ligand, or was on Mo or a silicide.", "In all 26 whole reactions that were checked against tabulated enthalpies (of metal halides, carbonyls and RuO₄), all four methods put the way from the gaseous precursor to the film too far uphill, by a mean 1.6 to 1.9 eV a molecule (47% to 57% of the mean size). Their spread doesn't show this error, and how it's shared among the steps is unknown.", "That check is of clean faces. Among spectators only two values were checked, water's binding among O on Ru and CO's barrier to burning among O on Rh (with 0.44 of a layer, against the measured 0.5), and the mean absolute error was 0.18 eV (20% of the mean size) in rev-vdW-DF2, 0.33 (37%) in r²SCAN+rVV10, 0.18 (21%) in optB88-vdW and 0.27 (30%) in RPBE. These are too few for a pass.", "A lower arrangement may exist. A fragment that is no step's reactant has seldom had such a start.", "Of 161 random states and tops on covered faces, a search twice as long from another seed found one lower by over 0.1 eV for 29 (18%), by 1.12 eV at most, and only a higher one for 25. It found one for 1 of the 2 that had none.", "In 14 random cases with no spin in the narrower cells, VASP's r²SCAN+rVV10 gave the saddles' heights over their two ends within 0.008 eV of this program's on average (1.0% of their mean size), and 0.04 eV at worst."], "outcome": "The top is a saddle that was converged on DFT's forces, with a negative curvature along its mode. DFT relaxations from its two sides gave the structures before and after it. Those could stop at 0.05 eV/Å, so either may be a shelf and no true minimum.", "top_above_the_reactants_eV": {"covered": {"rev-vdW-DF2": 0.26, "r²SCAN+rVV10": 0.38, "optB88-vdW": 0.17, "RPBE": 0.06, "range": "0.32 eV, 147% of their mean size (0.21 eV without RPBE)"}, "clean": {"rev-vdW-DF2": 0.14, "r²SCAN+rVV10": 0.12, "optB88-vdW": 0.08, "RPBE": 0.04}}, "top_above_the_free_molecule_eV": {"covered": {"rev-vdW-DF2": -4.93, "r²SCAN+rVV10": -5.81, "optB88-vdW": -4.77, "RPBE": 0.72, "range": "6.53 eV, 161% of their mean size (1.04 eV without RPBE)", "signs": "differ, but only by RPBE's"}, "clean": {"rev-vdW-DF2": -5.53, "r²SCAN+rVV10": -6.32, "optB88-vdW": -5.47, "RPBE": -1.84}}, "rise_of_the_top_from_the_clean_face_eV": {"rev-vdW-DF2": 0.6, "r²SCAN+rVV10": 0.51, "optB88-vdW": 0.7, "RPBE": 2.56, "range": "2.05 eV, 188% of their mean size (0.19 eV without RPBE)", "signs": "agree"}, "rates": {"about": "By transition-state theory, at kT/h over the highest in free energy of the top and the two sides, with no tunnelling, diffusion or count of equivalent paths. Where two fragments meet, a constant is per site, and is to be multiplied by both coverages. The adsorbate's atoms vibrate harmonically on a rigid slab, with imaginary modes and those under 50 cm⁻¹ raised to that, which understates the entropy of what is loosely bound. They leave out the layer's own vibrations and the entropy of its arrangements. The products apart have no energy here, so no rise to them is counted.", "°C": [200, 300, 400], "forward": {"rev-vdW-DF2_zero_point_change_to_the_top_eV": 0.0, "rev-vdW-DF2_prefactor_over_the_top_at_300_°C_per_s": "1.1e+13", "log10_rate_constant_per_s": {"rev-vdW-DF2": [10.2, 10.8, 11.1], "r²SCAN+rVV10": [9.0, 9.7, 10.3], "optB88-vdW": [11.2, 11.5, 11.8], "RPBE": [12.4, 12.6, 12.7], "range": [3.4, 2.9, 2.4], "range_without_RPBE": [2.2, 1.8, 1.5]}}, "from_the_gas": {"about": "Of an ideal gas that is trapped at every collision, and then either leaves or takes this step, on 15 sites a nm². It assumes a free way to where the path begins, which may be a ready hole in the layer, so the real chance may be orders of magnitude lower.", "collisions_per_site_and_s_at_10_Pa": [4500.0, 4100.0, 3700.0], "log10_chance_per_collision_if_the_way_in_is_free": {"rev-vdW-DF2": [0.0, 0.0, 0.0], "r²SCAN+rVV10": [0.0, 0.0, 0.0], "optB88-vdW": [0.0, 0.0, 0.0], "RPBE": [-21.2, -19.8, -18.7], "range": [21.2, 19.8, 18.7], "range_without_RPBE": [0.0, 0.0, 0.0]}}}, "in_rev-vdW-DF2": {"apart": {"Ru(Me-amd)2(CO)2*": "Ru to 4 Ru; N to 1 Ru (×3); C to 1 Ru (×3); N to 2 Ru; O to 1 Ru"}, "along_the_path": {"before": {"eV_against_the_top_on_the_structures_mesh": -0.16, "parting_Ru1–N21_Å": 2.22, "bonded": "Ru to 4 Ru; N to 1 Ru (×3); C to 1 Ru (×3); N to 2 Ru; O to 1 Ru"}, "top": {"eV_against_the_top_on_the_structures_mesh": 0.0, "parting_Ru1–N21_Å": 2.67, "bonded": "Ru to 5 Ru; N to 1 Ru (×3); C to 1 Ru (×3); N to 2 Ru"}, "after": {"eV_against_the_top_on_the_structures_mesh": -0.09, "parting_Ru1–N21_Å": 3.2, "bonded": "Ru to 5 Ru; N to 1 Ru (×2); C to 1 Ru (×3); N to 2 Ru (×2)"}}, "at_the_top": {"bonds_to_the_slab_Å": {"Ru1–Ru(s)": [2.81, 2.86, 2.96, 3.03, 3.04], "N6–Ru(s)": [2.07], "C7–Ru(s)": [2.18], "N12–Ru(s)": [2.01], "N21–Ru(s)": [2.11], "C22–Ru(s)": [2.27], "N27–Ru(s)": [2.06, 2.25], "C32–Ru(s)": [1.98]}, "own_bonds_Å": {"Ru1–N6": 2.08, "C2–N6": 1.47, "N6–C7": 1.41, "C7–C8": 1.5, "Ru1–N12": 2.3, "C7–N12": 1.45, "N12–C13": 1.47, "C17–N21": 1.46, "N21–C22": 1.39, "C22–C23": 1.51, "C22–N27": 1.38, "N27–C28": 1.48, "Ru1–C32": 2.05, "C32–O33": 1.21, "Ru1–C34": 1.87, "C34–O35": 1.16}, "bader_charge_e": -0.58, "bader_charges_e": {"Ru1": 0.74, "C2": 0.31, "N6": -0.99, "C7": 0.56, "C8": 0.01, "N12": -0.98, "C13": 0.3, "C17": 0.3, "N21": -0.98, "C22": 0.72, "C23": 0.02, "N27": -1.04, "C28": 0.29, "C32": 0.67, "O33": -1.12, "C34": 0.92, "O35": -1.11}, "work_function_eV": {"the_layer_alone": 6.59, "with_it": 4.98}, "wavenumbers_cm-1": "66i 50 72 97 100 115 121 129 131 138 150 166 180 197 209 213 227 230 236 242 259 262 264 293 310 331 335 347 359 365 378 407 417 420 465 469 474 484 493 509 515 546 561 600 634 748 764 883 936 993 1002 1005 1008 1058 1066 1073 1076 1090 1093 1101 1105 1123 1137 1190 1261 1282 1313 1358 1362 1373 1387 1395 1398 1399 1409 1420 1424 1426 1434 1435 1440 1446 1452 1456 1464 1626 1941 2802 2923 2927 2935 2941 2944 2949 3004 3007 3010 3026 3028 3034 3069 3081 3096 3100 3102", "to_the_nearest_spectators_Å": ["H29–O(l) 2.15", "H9–O(l) 2.29", "H29–O(l) 2.37"], "structure_Å": "Ru1 0.00 0.00 1.22; C2 0.32 2.52 3.10; H3 0.89 3.45 3.22; H4 0.44 1.91 4.01; H5 -0.73 2.76 2.95; N6 0.83 1.75 1.96; C7 2.18 1.35 1.92; C8 3.24 2.08 2.69; H9 3.17 3.16 2.55; H10 4.24 1.76 2.38; H11 3.15 1.88 3.77; N12 2.21 -0.09 1.86; C13 2.78 -0.75 3.04; H14 2.84 -1.83 2.89; H15 3.80 -0.38 3.23; H16 2.16 -0.54 3.93; C17 1.00 -3.09 1.65; H18 1.77 -2.47 1.18; H19 1.20 -4.15 1.35; H20 1.09 -3.03 2.74; N21 -0.31 -2.65 1.19; C22 -1.34 -3.37 1.79; C23 -1.07 -4.27 2.98; H24 -1.90 -4.97 3.13; H25 -0.95 -3.67 3.90; H26 -0.16 -4.87 2.84; N27 -2.64 -3.03 1.49; C28 -3.69 -3.47 2.43; H29 -4.64 -3.01 2.13; H30 -3.83 -4.56 2.41; H31 -3.44 -3.14 3.45; C32 -1.65 1.16 0.87; O33 -2.17 2.08 1.44; C34 -0.81 -0.50 2.83; O35 -1.33 -0.81 3.82; Ru(s) 0.72 0.20 -1.72; Ru(s) -0.59 -2.14 -0.84; Ru(s) -1.90 0.30 -0.90; Ru(s) 2.63 -0.35 -0.09; Ru(s) 1.43 2.09 0.01; Ru(s) -1.90 -4.33 -0.19; Ru(s) -3.17 -1.93 -0.16; O(l) -5.15 -1.41 0.78; O(l) 2.10 5.15 2.18; O(l) -6.80 -3.94 1.97"}}, "notes": ["In RPBE the reactant lies above the free molecule at this structure, so barriers and rates from that state mean little there."], "doubts": ["The barrier to getting through the layer from the gas has no estimate here, and may be what limits this step.", "Some of these results are doubtful; see the notes after them."], "notes_on_the_results": {"doubts": ["In rev-vdW-DF2 1 of 4 starts of Ru(Me-amd)2(CO)2* on the clean face didn't stay as they were. The lowest of those became Ru(Me-amd)(CO)2* + Me-amd*, 0.19 eV below the given state, which may be short-lived."]}, "run_times": ["a search for a fragment's layers with the learned potential PET-MAD (170 atoms): 7,143 s on 16 vCPUs (AMD EPYC).", "anneals by molecular dynamics, and relaxations with a learned potential, and not DFT (120 atoms): 60 s on one shared H100.", "relaxations with a learned potential, and not DFT (120 atoms): 2 s on one shared H100.", "rev-vdW-DF2 relaxation of a slab in our DFT code, 4 runs (120 atoms): 551 to 918 s each on 16 vCPUs (AMD EPYC, Intel Xeon).", "rev-vdW-DF2 single point on a slab in our DFT code, with a search for lower electronic states, 3 runs (120 to 155 atoms): 83 to 1,564 s each on 16 vCPUs (AMD EPYC, Intel Xeon).", "a search for a fragment's poses with the learned potential PET-MAD (135 atoms): 2,408 s on 16 vCPUs (AMD EPYC).", "a search for a step's saddles with the learned potential PET-MAD, 2 runs (135 to 155 atoms): 2,359 to 2,722 s each on 16 vCPUs (AMD EPYC, Intel Xeon).", "a search for a fragment's poses among spectators with the learned potential PET-MAD (155 atoms): 2,181 s on 16 vCPUs (AMD EPYC).", "rev-vdW-DF2 search for a saddle and its ends in our DFT code, with the learned potential PET-MAD choosing the steps (155 atoms): 7,198 s on 16 vCPUs (Intel Xeon).", "r²SCAN+rVV10 single point on a slab in our DFT code, with a search for lower electronic states, 2 runs (120 to 155 atoms): 353 to 1,995 s each on 16 vCPUs (AMD EPYC, Intel Xeon).", "optB88-vdW single point on a slab in our DFT code, with a search for lower electronic states, 2 runs (120 to 155 atoms): 177 to 231 s each on 16 vCPUs (Intel Xeon).", "RPBE single point on a slab in our DFT code, with a search for lower electronic states, 2 runs (120 to 155 atoms): 59 to 194 s each on 16 vCPUs (AMD EPYC, Intel Xeon).", "rev-vdW-DF2 force constants of an adsorbate by finite differences in our DFT code, 6 runs (155 atoms): 1,209 to 2,926 s each on 16 vCPUs (AMD EPYC, Intel Xeon)."]}